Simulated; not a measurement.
{"formula": "SnGe7Te8", "space_group": "R3m", "property": "core-level binding energy in X-ray photoemission", "of": {"line": "Te 3d5/2"}, "method": {"name": "HSE06 without the valence electrons' spin–orbit coupling, with a core electron taken out of one atom in a supercell of 64 atoms, and the valence electrons relaxed (ΔSCF)", "program": "dft", "known_error": "In our tests without moments, this calculation in HSE06 put 15 measured lines of elements past Ti too low by 0.4 to 2.8 eV, so only differences between one element's crystals should be set against measurements."}, "notes": ["The hole leaves the supercell charged. The DFT code adds 0.05 eV for its periodic images, with the electrons' permittivity of 31.5 to 39.0 that it gives in r²SCAN.", "Counted from the valence band's top, an energy tells as much of that top as of the atom's charge, and a spectrum that is counted from the Fermi level would lie higher.", "If the valence band's top is mainly of the p states of Te, spin–orbit coupling would raise it, and the energy with it, by tenths of an eV.", "The sites of Te are numbered as the structure lists them, and a value without a site is the mean over its atoms.", "The energies are the calculation's own, with no measured line to set their scale. In the supercell, the DFT code's search for a lower state of the electrons was off. Satellites, vibrations and surfaces are left out."], "caution": "The crystal's structure or ground state is in some doubt; see the notes after the results.", "values": {"binding_energy_from_the_valence_band_top_eV": 569.85, "binding_energy_from_the_valence_band_top_by_site_eV": {"Te1": 569.85, "Te2": 569.83, "Te3": 569.85, "Te4": 569.85}, "counted_from": "the valence band's top"}, "structure": {"cell": {"a": 8.415, "c": 21.837}, "sites": [["Sn", "3a", 0, 0, 0], ["Ge", "3a", 0, 0, 0.4979], ["Ge", "9b", 0.1672, 0.8328, 0.3267], ["Ge", "9b", 0.1662, 0.8338, 0.8279], ["Te", "3a", 0, 0, 0.2611], ["Te", "3a", 0, 0, 0.7614], ["Te", "9b", 0.1619, 0.8381, 0.5923], ["Te", "9b", 0.1685, 0.8315, 0.0964]], "relaxed_in": "r²SCAN+rVV10", "starting_structure": "an ordered model of a disordered alloy, made by putting other elements into a structure from the Materials Project or the Crystallography Open Database and relaxing it with the learned potential PET-OMat"}, "ground_state": {"method": "r²SCAN+rVV10", "program": "dft", "energy_above_hull_meV_per_atom": 30, "magnetic_order": "none"}, "notes_on_the_results": {"notes": ["The same calculation in plain r²SCAN gives a mean of 572.65 eV. Part of that difference is the core's own, and alike in all of the element's crystals.", "The remaining notes are on the crystal's structure and ground state.", "In r²SCAN+rVV10, a gap as narrow as this crystal's is often half the real one, or less."]}, "run_times": {"this_property": ["HSE06 single point (16 atoms, 16 k-points): 32 s on 16 vCPUs (AMD EPYC).", "r²SCAN DFPT permittivity and Born charges with their ground state (16 atoms, 108 k-points, 768-point k-mesh for the density and further k-points of its own for the field's response): 12 min on 16 vCPUs (AMD EPYC).", "pydefect, image-charge correction: 1 s on 4 vCPUs (Intel Xeon).", "HSE06 ΔSCF core-level binding energy from a ground state and a spin-polarised core-hole run, 4 runs (64 atoms, 4 k-points): 35 to 47 min each on 32 vCPUs, summing to 2.7 h.", "r²SCAN+rVV10 single point (16 atoms, 16 k-points): 12 s on 4 vCPUs (AMD EPYC).", "r²SCAN single point (16 atoms, 16 k-points): 7 s on 4 vCPUs (AMD EPYC).", "r²SCAN ΔSCF core-level binding energy from a ground state and a spin-polarised core-hole run, 4 runs (64 atoms, 4 k-points): 1.7 to 2.5 min each on 16 vCPUs, summing to 8.2 min.", "Together these used 92 vCPU-hours."]}}